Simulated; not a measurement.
{"formula": "BaCuAl", "space_group": "Pnma", "property": "orbital make-up of the electronic states", "method": {"name": "r²SCAN, with Löwdin's projections of the states", "program": "our DFT code", "known_error": "In our tests on 61 crystals, our DFT code and VASP agreed within 0.05 eV on a centre and 1 point on a share nine times in ten, but another choice of orbitals often changes a share by 10 to 60% of itself, and typically moves a centre by 0.1 eV, or by 0.3 for an early metal's d and 0.7 for a metal's p."}, "notes": ["Our DFT code projects the states on free atoms' orbitals, made orthogonal by Löwdin's method, and our own script averages over energy, so counts and shares are approximate.", "A shell's centre is the mean energy of the middle 80% of its filled states, over all its element's atoms, and its marks are the means around their 10% and 90% points. Its count includes its share of the bonds, so a formally empty shell has one too.", "Energies are from the Fermi level, and states are counted down to −12 eV, or −17 for Ba 5p and Al 3p. A shell may have gaps between its marks, so its centre is a mean and needn't be a level. Weight in a distant band can pull a mark far out, and the centre too.", "Densities of states are of both spins, and are converged to about 5%, except beside narrow peaks and in dips. Those at the Fermi level are averaged over about 0.1 eV, so beside a steep edge they take in its tail.", "The rest of the states lies in shells that aren't named, such as most elements' outer s, or in no orbital, as between the atoms. Most metals' empty p shells aren't projected on, so their neighbours' counts and shares take in part of that weight.", "The empty d shell of Ba is projected on for the shares, and not for the counts.", "The d shell of Ba is wide enough to take in part of the neighbours' states, so its weight at the Fermi level can be too high.", "These states are calculated without spin–orbit coupling, which would split Ba 5p."], "caution": "The crystal's structure or ground state is in some doubt; see the notes after the results.", "structure": {"cell": {"a": 7.531, "b": 4.342, "c": 10.116}, "sites": [["Ba", "4c", 0.0401, 0.25, 0.1808], ["Cu", "4c", 0.3074, 0.25, 0.9235], ["Al", "4c", 0.1225, 0.25, 0.5233]], "relaxed_in": "r²SCAN", "starting_structure": "a calculated one from the Alexandria database"}, "values": {"filled_shells": {"Ba 5p": {"electrons_per_atom": 6.0, "centre_eV": -13.98, "lower_mark_eV": -14.2, "upper_mark_eV": -13.8}, "Cu 3d": {"electrons_per_atom": 9.8, "centre_eV": -3.15, "lower_mark_eV": -3.6, "upper_mark_eV": -2.7}, "Al 3p": {"electrons_per_atom": 2.8, "centre_eV": -2.18, "lower_mark_eV": -6.0, "upper_mark_eV": -0.4}}, "states_at_the_fermi_level_per_eV_per_atom": 0.42, "mean_states_per_eV_per_atom_in_ranges_from_the_fermi_level": {"−1.5 to 0 eV": 0.57, "−0.3 to 0 eV": 0.38, "0 to 0.3 eV": 0.53, "0 to 1.5 eV": 0.61}, "shares_at_the_fermi_level_percent": {"Ba 5d": 39, "Al 3p": 38, "Cu 3d": 6, "the rest": 17}, "states_at_the_fermi_level_per_eV_per_atom_of_its_element": {"Ba 5d": 0.5, "Cu 3d": 0.072, "Al 3p": 0.49}}, "ground_state": {"method": "r²SCAN", "program": "our DFT code", "energy_above_hull_meV_per_atom": 80, "magnetic_order": "none"}, "notes_on_the_results": {"notes": ["Within 1.5 eV of the Fermi level the density of states, per eV and atom and averaged over about 0.1 eV, is highest (0.94) at −0.55 eV. It stays above half of that from −1.28 to −0.28 eV. Within 1.5 eV of the Fermi level it is lowest (0.24) at the lower end of that range.", "The remaining notes are on the crystal's structure and ground state.", "Another structure of this formula, one from Alexandria in space group P4/nmm, lies 36 meV per atom below the crystal."]}, "run_times": {"this_property": ["Our DFT code, r²SCAN single point with density of states, 2 runs (12 atoms, 160 k-points, 945-point k-mesh for the density of states): 34 to 66 s each on 16 vCPUs (Intel Xeon).", "Of these, the runs added for the analysis of the shells (methods run: r²SCAN) used 9.1 vCPU-minutes.", "Of these, the runs added for the analysis of the Fermi level (methods run: r²SCAN) used 18 vCPU-minutes.", "A calculation may also rest on runs that weren't added for it."]}}